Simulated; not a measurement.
{"formula": "Ba4AsSeI2", "space_group": "P2/m", "property": "relaxed structure and formation energy", "method": {"name": "r²SCAN+rVV10", "program": "dft"}, "notes": ["A learned potential took the relaxation's first steps, and DFT finished it. No distortion of lower symmetry was looked for, except any that an order of spins or orbitals brings, so the crystal may be unstable against one.", "The values with spin–orbit coupling rest on a further run, with no atom moved. All the others leave it out.", "The hull is built from a list of measured and predicted phases of these elements, in the same method. Most of those were relaxed by a learned potential and then loosely by DFT, which in a few left the potential's cell as it was.", "The states at the Fermi level are averaged over about 0.1 eV.", "A label such as Ba1 counts that element's sites, in the structure's order.", "Our list of phases has no other structure of this formula, so none was compared."], "structure": {"cell": {"a": 8.236, "b": 4.767, "c": 8.544, "beta": 108.84}, "sites": [["Ba", "2m", 0.257, 0, 0.7862], ["Ba", "2n", 0.2333, 0.5, 0.2127], ["As", "1a", 0, 0, 0], ["Se", "1e", 0.5, 0.5, 0], ["I", "1f", 0, 0.5, 0.5], ["I", "1g", 0.5, 0, 0.5]], "relaxed_in": "r²SCAN+rVV10", "before_relaxation": {"source": "a calculated one from the Alexandria database", "space_group": "P2/m", "cell": {"a": 8.335, "b": 4.822, "c": 8.691, "beta": 108.66}, "sites": [["Ba", "2m", 0.2575, 0, 0.7888], ["Ba", "2n", 0.2319, 0.5, 0.2104], ["As", "1a", 0, 0, 0], ["Se", "1e", 0.5, 0.5, 0], ["I", "1f", 0, 0.5, 0.5], ["I", "1g", 0.5, 0, 0.5]]}}, "values": {"formation_energy_eV_per_atom": -1.901, "energy_above_hull_meV_per_atom": 0, "cohesive_energy_eV_per_atom": 4.1, "band_gap_eV": 0.0, "states_at_fermi_level_per_eV_per_atom": 0.32, "unenhanced_sommerfeld_coefficient_mJ_per_K2_per_mol_of_atoms": 0.75, "density_g_per_cm3": 5.01, "volume_Å3_per_atom": 39.68, "magnetic_order": "none", "formation_energy_with_spin_orbit_eV_per_atom": -1.894, "band_gap_with_spin_orbit_eV": 0.0, "states_at_fermi_level_with_spin_orbit_per_eV_per_atom": 0.32, "dimensions_of_bonding": 3, "is_polar": false, "nearest_neighbours_Å": {"Ba–As": 3.21, "Ba–Se": 3.27, "Ba–I": 3.57}, "neighbours": {"Ba1": "1 As at 3.21 Å, 2 Se at 3.27 Å and 3 I (2 at 3.58 and 1 at 3.63 Å) [BaAsSe₂I₃ octahedron, angles 83 to 95°]", "Ba2": "2 As at 3.23 Å, 1 Se at 3.27 Å and 3 I (1 at 3.57 and 2 at 3.61 Å) [BaAs₂SeI₃ octahedron, angles 83 to 95°]", "As": "6 Ba (2 at 3.21 and 4 at 3.23 Å)", "Se": "6 Ba at 3.27 Å", "I1": "6 Ba (2 at 3.57 and 4 at 3.58 Å)", "I2": "6 Ba (4 at 3.61 and 2 at 3.63 Å)"}, "lowest_mixture_of_other_formulas": [{"formula": "Ba6As2SeI3", "space_group": "C2/m", "share_of_atoms": 0.75, "formation_energy_eV_per_atom": -1.859, "structure_is_from": "Alexandria"}, {"formula": "Ba2SeI", "space_group": "R-3m", "share_of_atoms": 0.25, "formation_energy_eV_per_atom": -2.019, "structure_is_from": "Alexandria"}], "energy_above_that_mixture_meV_per_atom": -1}, "notes_on_the_results": {"notes": ["Through its 1 As, 2 Se and 3 I, Ba1 shares edges with 12 Ba, and corners with 6 Ba (Ba–As/Se/I–Ba 180°). Through its 2 As, 1 Se and 3 I, Ba2 shares edges with 12 Ba, and corners with 6 Ba (Ba–As/Se/I–Ba 180°).", "The formation energy is relative to bcc Ba, grey As, trigonal Se and solid I₂.", "No moments survive from a start with parallel spins. The first, coarse run had moments, which died in the relaxation."], "on_the_method": {"known_error": "On compounds with a large volume per atom in our tests, it missed measured formation enthalpies by 0.06 eV per atom and volumes by 1.7% on average. Its competing phases and elements may have used any of our builds. Put on one zero, their energies agreed within 0.13 meV per atom in nine of ten, but about one magnetic run in fifty ended in another state."}}, "run_times": {"relaxation_and_ground_state": ["The learned potential PET-MAD, first guess at the structure, which DFT may not use (8 atoms): 15 s on 4 vCPUs (Intel Xeon).", "r²SCAN+rVV10 single point, 2 runs (8 atoms): 16 s (32 k-points, spin-polarised) and 16 s (96 k-points, light settings) on 4 vCPUs (Intel Xeon).", "r²SCAN+rVV10 single point (8 atoms, 96 k-points, spin-polarised, light settings): 4 s on 16 vCPUs (AMD EPYC).", "r²SCAN+rVV10 relaxation, 3 runs (8 atoms): from 26 s (294 k-points, 4 steps) to 42 s (120 k-points, spin-polarised, 6 steps) on 16 vCPUs (Intel Xeon), summing to 98 s.", "r²SCAN+rVV10 single point with band energies (8 atoms, 128 k-points, bands at 236 k-points): 17 s on 16 vCPUs (Intel Xeon).", "r²SCAN+rVV10 single point with density of states (8 atoms, 54 k-points, 432-point k-mesh for the density of states): 18 s on 16 vCPUs (Intel Xeon).", "r²SCAN+rVV10+SOC single point with density of states (8 atoms, 54 k-points, 432-point k-mesh for the density of states): 55 s on 16 vCPUs (Intel Xeon).", "Together these used 54 vCPU-minutes."]}}